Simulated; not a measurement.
{"formula": "Sr3(BO3)2", "space_group": "R-3c", "property": "band gap", "method": {"name": "HSE06, without phonons or spin–orbit coupling, but for the values that name the coupling", "program": "dft"}, "notes": ["HSE06's band edges were sought on its k-mesh, at points where the ground state's bands lie at or near their edges, and where its own levels pointed to a narrower gap. So a place that symmetry doesn't fix is usually taken from those bands, and is only rough.", "Coordinates of k are in the reciprocal axes of the conventional cell."], "structure": {"cell": {"a": 9.055, "c": 12.534}, "sites": [["Sr", "18e", 0.3547, 0, 0.25], ["B", "12c", 0, 0, 0.1156], ["O", "36f", 0.01, 0.1581, 0.3857]], "relaxed_in": "r²SCAN", "starting_structure": "a measured one from the Crystallography Open Database"}, "values": {"band_gap_eV": 6.29, "gap_type": "indirect, but nearly direct", "valence_top_at": "near k = (0, 0, 1)", "conduction_bottom_at": "Γ", "least_direct_gap_eV": 6.31, "least_direct_gap_at": "Γ", "band_gap_with_spin_orbit_eV": 6.29}, "ground_state": {"method": "r²SCAN", "program": "dft", "energy_above_hull_meV_per_atom": 0, "band_gap_eV": 5.19, "magnetic_order": "none"}, "notes_on_the_results": {"notes": ["Spin–orbit coupling doesn't change the gap in r²SCAN on this structure, and so is taken not to change HSE06's."], "on_the_method": {"known_error": "In our tests on 19 crystals other than halides to which it gave over 6 eV, HSE06 missed the measured gap, mostly an edge of absorption, by 0.65 eV on average, and was usually too narrow."}}, "run_times": {"this_property": ["HSE06 single point with band energies (22 atoms, 3×3×3 k-mesh, bands at 1 k-point): 19 s on 16 vCPUs (AMD EPYC).", "r²SCAN+SOC single point with band energies (22 atoms, 32 k-points, with a search for the band edges): 1.8 min on 16 vCPUs (AMD EPYC).", "Together these used 33 vCPU-minutes.", "Of these, the runs added for a study of the band edges with spin–orbit coupling used 28 vCPU-minutes."]}}